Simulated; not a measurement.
{"formula": "Ag3NbSe4", "space_group": "P-43m", "property": "Raman spectrum", "method": {"name": "harmonic modes at Γ, from force constants by displacements in r²SCAN+rVV10, and Born charges and Raman tensors by perturbation theory in r²SCAN, with Placzek's formula for a powder's areas at 532 nm and 300 K, off resonance", "program": "The DFT code, with our own scripts for the modes, their symmetries and their areas", "known_error": "In our tests on 40 insulators, half of 110 measured Raman lines were met within 1.4%, and nine in ten within 7%; the line of largest area was the one that is measured strongest in 8 of 10 crystals (whose spectra we took from memory), and no efficiency was set against a measured one."}, "notes": ["Strongest means of largest area. Widths aren't calculated, and a narrow line may stand taller.", "Only a few kinds of bond are examined in naming a mode's motion, so it may also stretch others.", "Stability away from Γ wasn't calculated.", "The remaining notes are on the crystal's structure and ground state.", "r²SCAN+rVV10 puts Cu's and Ag's filled d levels too high, so such a compound's gap is typically 0.6 to 1.1 eV too narrow, and can close."], "caution": "Some of these results are doubtful; see the notes after them.", "values": {"lines_allowed_by_symmetry": 6, "strongest_line_cm-1": 173, "strongest_line_percent_of_area": 41, "strongest_line_efficiency_1e-9_per_cm_per_sr": 1600, "total_efficiency_1e-9_per_cm_per_sr": 3800, "lines": [{"frequency_cm-1": 103, "symmetry": "T2", "area_percent_of_strongest": 6, "kinetic_energy_and_motion": "Ag 87%"}, {"frequency_cm-1": 116, "symmetry": "T2", "area_percent_of_strongest": 43, "kinetic_energy_and_motion": "Ag 38%, Se 36%, Nb 27%"}, {"frequency_cm-1": 173, "symmetry": "E", "area_percent_of_strongest": 100, "kinetic_energy_and_motion": "Se 100%; stretches Ag–Se"}, {"frequency_cm-1": 182, "symmetry": "T2", "area_percent_of_strongest": "<1", "kinetic_energy_and_motion": "Se 70%, Ag 29%; stretches Ag–Se"}, {"frequency_cm-1": 224, "symmetry": "A1", "area_percent_of_strongest": 87, "kinetic_energy_and_motion": "Se 100%; stretches Nb–Se"}, {"frequency_cm-1": 281, "symmetry": "T2", "area_percent_of_strongest": 5, "kinetic_energy_and_motion": "Nb 59%, Se 38%; stretches Nb–Se"}], "optical_modes_by_where_symmetry_allows_them": {"Raman": "A1 + E", "Raman and infrared": "4T2", "neither Raman nor infrared": "2T1"}, "mean_electronic_permittivity": 5.51}, "structure": {"cell": {"a": 6.126}, "sites": [["Ag", "3c", 0, 0.5, 0.5], ["Nb", "1b", 0.5, 0.5, 0.5], ["Se", "4e", 0.2658, 0.2658, 0.2658]], "relaxed_in": "r²SCAN+rVV10", "starting_structure": "a calculated one, made by putting other elements into a structure from the Materials Project or the Crystallography Open Database and relaxing it with the learned potential PET-OMat"}, "ground_state": {"method": "r²SCAN+rVV10", "program": "dft", "energy_above_hull_meV_per_atom": 23, "magnetic_order": "none"}, "notes_on_the_results": {"notes": ["The line at 224 cm⁻¹ is 87% as strong as the strongest, so a small error could make them change places.", "With a least direct gap of only 1.95 eV in r²SCAN+rVV10, the Raman strengths are rough, and in our test a gap of 1.2 eV gave ZnO the wrong strongest line. They grow fast as a gap narrows, so any error in the gap shows in them, and a laser of 2.33 eV that is near the real gap, or above it, gives other strengths, by resonance.", "Polar modes are given at their transverse frequencies, with only the Raman area that is scattered within about 15 cm⁻¹ of those. Their longitudinal and oblique waves scatter at other frequencies, up to 286 cm⁻¹, and are left out of the lines, the total and the shares."]}, "run_times": {"this_property": ["r²SCAN+rVV10 finite-difference Γ-point phonons with their ground state (8 atoms, 5×5×5 k-mesh): 29 s on 16 vCPUs (AMD EPYC).", "r²SCAN DFPT permittivity and Born charges with their ground state (8 atoms, 5×5×5 k-mesh, further k-points of its own for the field's response): 16 s on 16 vCPUs (AMD EPYC).", "r²SCAN DFPT Raman tensors and χ⁽²⁾ with their ground state (8 atoms, 4×4×4 k-mesh, further k-points of its own for the field's response): 1.9 min on 16 vCPUs (Intel Xeon).", "Together these used 42 vCPU-minutes."]}}